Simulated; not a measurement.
{"formula": "Sr2Mg5Al5", "space_group": "Pmmm", "property": "electric field gradients and quadrupole couplings", "method": {"name": "r²SCAN", "program": "dft", "known_error": "In our tests on 74 crystals, 83 quadrupole couplings of various elements lay typically 10% from the measured ones, and within 25% four times in five, though small ones can be far off."}, "notes": ["The gradients are for atoms at rest. Vzz is the tensor's principal value of largest size. A coupling is the size of eQVzz/h, for the isotope's tabulated quadrupole moment Q (Stone, IAEA, INDC(NDS)-0833, 2021). A site's number counts its element's sites in the structure's order."], "caution": "Some of these results are doubtful; see the notes after them.", "values": {"sites": {"Sr1": {"Vzz_1e21_V_per_m2": 0.49, "asymmetry": 0.67, "isotope": "87Sr", "quadrupole_coupling_size_MHz": 3.59, "highest_NQR_line_MHz": 0.576}, "Sr2": {"Vzz_1e21_V_per_m2": -2.01, "asymmetry": 0.61, "isotope": "87Sr", "quadrupole_coupling_size_MHz": 14.8, "highest_NQR_line_MHz": 2.4}, "Mg1": {"Vzz_1e21_V_per_m2": 0.41, "asymmetry": 0.32, "isotope": "25Mg", "quadrupole_coupling_size_MHz": 1.95, "highest_NQR_line_MHz": 0.574}, "Mg2": {"Vzz_1e21_V_per_m2": -0.8, "asymmetry": 0.2, "isotope": "25Mg", "quadrupole_coupling_size_MHz": 3.84, "highest_NQR_line_MHz": 1.14}, "Mg3": {"Vzz_1e21_V_per_m2": -0.77, "asymmetry": 0.14, "isotope": "25Mg", "quadrupole_coupling_size_MHz": 3.7, "highest_NQR_line_MHz": 1.11}, "Al1": {"Vzz_1e21_V_per_m2": -0.55, "asymmetry": 0.09, "Vzz_axis": "along a", "isotope": "27Al", "quadrupole_coupling_size_MHz": 1.93, "highest_NQR_line_MHz": 0.579}, "Al2": {"Vzz_1e21_V_per_m2": -0.78, "asymmetry": 0.7, "Vzz_axis": "along a", "isotope": "27Al", "quadrupole_coupling_size_MHz": 2.76, "highest_NQR_line_MHz": 0.768}}}, "structure": {"cell": {"a": 4.679, "b": 5.873, "c": 10.248}, "sites": [["Sr", "1a", 0, 0, 0], ["Sr", "1g", 0, 0.5, 0.5], ["Mg", "1d", 0.5, 0, 0.5], ["Mg", "2q", 0, 0, 0.3251], ["Mg", "2r", 0, 0.5, 0.1651], ["Al", "1f", 0.5, 0.5, 0], ["Al", "4v", 0.5, 0.2484, 0.242]], "relaxed_in": "r²SCAN", "starting_structure": "a calculated one from the Alexandria database"}, "ground_state": {"method": "r²SCAN", "program": "dft", "energy_above_hull_meV_per_atom": 52, "magnetic_order": "none"}, "notes_on_the_results": {"notes": ["At Al2, a coarser mesh of k-points changes the gradient by 9%.", "By Löwdin's projections, Al1's p orbital along the axis of Vzz holds 1.06 electrons, and the two across it 0.78 each on average; Al2's p orbital along the axis of Vzz holds 1.09 electrons, and the two across it 0.87 each on average. These counts move charge from anions to cations, so they compare only between sites with like neighbours, and to about 0.03 electron. In our tests such counts followed large changes of a gradient, but not always those of about 10%.", "At Sr1, Sr2, Mg1, Mg2 and Mg3, a coarser mesh of k-points may change the gradient by up to a quarter, or by 0.04 × 10²¹ V/m² where it is small."]}, "run_times": {"this_property": ["r²SCAN single point with electric field gradients, 2 runs (12 atoms): 4 s (336 k-points) and 6 s (660 k-points) on 16 vCPUs (AMD EPYC).", "r²SCAN single point (12 atoms, 336 k-points): 5 s on 16 vCPUs (AMD EPYC).", "Together these used 4.0 vCPU-minutes."]}}